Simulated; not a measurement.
{"formula": "Rb3La(PO4)2", "space_group": "P-3m1", "property": "relaxed structure and formation energy", "method": {"name": "r²SCAN", "program": "dft", "known_error": "On oxides and halides in our tests, it missed measured formation enthalpies by 0.07 eV per atom and volumes by 1% on average. Its competing phases and elements may have used any of our builds. Put on one zero, their energies agreed within 0.13 meV per atom in nine of ten, but about one magnetic run in fifty ended in another state."}, "notes": ["The hull is built from a list of measured and predicted phases of these elements, in the same method. Most of those were relaxed by a learned potential and then loosely by DFT, which in a few left the potential's cell as it was.", "A label such as Rb1 counts that element's sites, in the structure's order.", "The formation energy is relative to bcc Rb, double hcp La, black P (measured enthalpies usually start from red P or else from white P, which lies higher) and O₂ molecules.", "The gap in r²SCAN is typically 20 to 30% too narrow, by our tests."], "values": {"formation_energy_eV_per_atom": -2.762, "energy_above_hull_meV_per_atom": 42, "cohesive_energy_eV_per_atom": 5.31, "band_gap_eV": 5.36, "gap_is_direct": true, "least_direct_gap_eV": 5.36, "density_g_per_cm3": 4.0, "volume_Å3_per_atom": 17.37, "magnetic_order": "none", "dimensions_of_bonding": 3, "is_polar": false, "nearest_neighbours_Å": {"P–O": 1.51, "La–O": 2.39, "Rb–O": 2.69}, "neighbours": {"Rb1": "12 O (6 at 3.29 and 6 at 3.44 Å)", "Rb2": "7 O (1 at 2.69 and 6 at 3.00 Å) [6 more O at 3.69 to 3.70 Å]", "La": "6 O at 2.39 Å [LaO₆ octahedron]", "P": "4 O (1 at 1.51 and 3 at 1.56 Å)", "O1": "1 P at 1.51 Å and 4 Rb (1 at 2.69 and 3 at 3.44 Å)", "O2": "1 P at 1.56 Å, 1 La at 2.39 Å and 3 Rb (2 at 3.00 and 1 at 3.29 Å)"}, "shortest_distances_of_other_pairs_Å": {"Rb–La": 3.93, "Rb–Rb": 3.98}, "lowest_mixture_of_other_formulas": [{"formula": "Rb3PO4", "space_group": "Pnma", "share_of_atoms": 0.571, "formation_energy_eV_per_atom": -2.357, "structure_is_from": "the Materials Project"}, {"formula": "LaPO4", "space_group": "P2_1/c", "share_of_atoms": 0.429, "formation_energy_eV_per_atom": -3.298, "structure_is_from": "the Materials Project"}], "energy_above_that_mixture_meV_per_atom": -2}, "structure": {"cell": {"a": 5.87, "c": 8.147}, "sites": [["Rb", "1a", 0, 0, 0], ["Rb", "2d", "1/3", "2/3", 0.2566], ["La", "1b", 0, 0, 0.5], ["P", "2d", "1/3", "2/3", 0.7414], ["O", "2d", "1/3", "2/3", 0.9267], ["O", "6i", 0.1901, 0.8099, 0.6733]], "relaxed_in": "r²SCAN", "before_relaxation": {"source": "a calculated one, made by putting other elements into a structure from the Materials Project or the Crystallography Open Database and relaxing it with the learned potential PET-OMat", "space_group": "P-3m1", "cell": {"a": 5.893, "c": 8.368}, "sites": [["Rb", "1a", 0, 0, 0], ["Rb", "2d", "1/3", "2/3", 0.245], ["La", "1b", 0, 0, 0.5], ["P", "2d", "1/3", "2/3", 0.7366], ["O", "2d", "1/3", "2/3", 0.9191], ["O", "6i", 0.1891, 0.8109, 0.6707]]}}, "notes_on_the_results": {"notes": ["DFT reaches this structure both by itself and after a learned potential has taken the relaxation's first steps. No distortion of lower symmetry was looked for, except any that an order of spins or orbitals brings, so the crystal may be unstable against one.", "Through its 6 O, La shares corners with 6 P. Through its 4 O, P shares corners with 3 La. That count leaves out Rb.", "The crystal lies 42 meV per atom above another structure of this formula, one built by analogy with a form of K₃LaP₂O₈, in space group P2_1/m. That structure has a formation energy of −2.804 eV per atom and 15.8 Å³ per atom, and is listed with 28 atoms in its primitive cell. On its own mesh of k-points, that structure's gap is 5.2 eV in r²SCAN.", "The relaxed crystal is itself among the listed phases, one built by analogy with a form of Rb₃YP₂O₈.", "No moments survive from a start with parallel spins.", "The band gap is direct, at Γ. The valence bands are as high at A, to within 0.01 eV."]}, "run_times": {"relaxation_and_ground_state": ["The learned potential PET-MAD, first guess at the structure, which DFT may not use (14 atoms): 12 s on 4 vCPUs (Intel Xeon).", "r²SCAN single point, 3 runs (14 atoms): from 9 s (48 k-points, spin-polarised) to 13 s (240 k-points) on 4 vCPUs (AMD EPYC), summing to 31 s.", "r²SCAN relaxation, 2 runs (14 atoms, 6 steps): 13 s (36 k-points) and 14 s (48 k-points) on 4 vCPUs (AMD EPYC).", "r²SCAN single point with band energies, 2 runs (14 atoms, 48 k-points): 15 s (bands at 46 k-points) and 17 s (bands at 35 k-points) on 4 vCPUs (AMD EPYC).", "Together these used 6.8 vCPU-minutes."]}}